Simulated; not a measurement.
{"formula": "V2PdC", "space_group": "R-3m", "property": "surface energy and work function", "of": {"face": "(1 0 -1 1)", "termination": "half a plane of Pd, with V at 0.55 Å beneath it as cut"}, "method": {"name": "r²SCAN on a slab", "program": "dft", "known_error": "In our r²SCAN tests, work functions were 0.2 eV too low on average and up to 0.7 (37 faces of 16 crystals), and five elements' mean surface energies within 21% of measurement; compounds' are untested."}, "notes": ["The surface stress is rough: in our test on one face of a metal, it went from 0.8 to 1.9 N/m with the mesh and the thickness.", "The cut leaves half of one plane on each side, and a face that ends in a whole plane can have very different values.", "The cut breaks 31.5 V–V (2.76 to 2.88 Å), 15.8 V–Pd (2.74 Å), 10.5 Pd–Pd (2.88 Å) and 10.5 V–C (1.99 Å) bonds per nm², for the two new faces together.", "The slab is bare and stoichiometric. A learned potential (PET-OMat) chose its cut and starting positions, from which r²SCAN relaxed it. A reconstruction may have been missed, and no other thickness was tried."], "structure": {"cell": {"a": 2.878, "c": 19.679}, "sites": [["V", "6c", 0, 0, 0.2226], ["Pd", "3a", 0, 0, 0], ["C", "3b", 0, 0, 0.5]], "relaxed_in": "r²SCAN", "starting_structure": "a calculated one from the Alexandria database", "slab": {"atoms": 48, "thickness_A": 14.8, "surface_cell": {"a": 2.88, "b": 13.22, "gamma": 90.0}}}, "values": {"surface_energy_J_per_m2": 2.42, "work_function_eV": 4.01, "tensile_surface_stress_averaged_over_directions_N_per_m": 1.6, "outer_atoms_move_out_from_slab_middle_A": {"Pd": -0.24}}, "ground_state": {"method": "r²SCAN", "program": "dft", "energy_above_hull_meV_per_atom": 28, "magnetic_order": "none"}, "notes_on_the_results": {"notes": ["Another cut of this face gives 2.43 J/m², as the mean of its two sides."]}, "run_times": {"this_property": ["The learned potential PET-OMat, first guess at the structure, which DFT may not use (4 atoms): 9 s on 4 vCPUs (AMD EPYC).", "The learned potential PET-OMat, screening and relaxations of candidate slabs, 3 runs (at most 112 atoms): from 33 s (1 face) to 4.0 min (13 faces) on 16 vCPUs, summing to 5.1 min.", "r²SCAN relaxation in a fixed cell (8 atoms, 169 k-points, cell with vacuum, 4 steps): 10 s on 4 vCPUs (AMD EPYC).", "r²SCAN relaxation in a fixed cell, 3 runs (cell with vacuum): from 39 s (28 atoms, 65 k-points, 6 steps) to 1.9 min (24 atoms, 78 k-points, 6 steps) on 16 vCPUs, summing to 3.3 min.", "r²SCAN single point, 4 runs: from 11 s (8 atoms, 361 k-points, cell with vacuum) to 37 s (4 atoms, 4,560 k-points) on 4 vCPUs (AMD EPYC), summing to 99 s.", "r²SCAN single point, 4 runs: from 19 s (8 atoms, 2,565 k-points) to 2.0 min (24 atoms, 152 k-points, cell with vacuum) on 16 vCPUs, summing to 4.0 min.", "Together these used 3.4 vCPU-hours.", "These runs were for 4 cuts of its faces together."]}}